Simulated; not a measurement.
{"formula": "Li2Mn5O10", "space_group": "P-1", "property": "magnetic ground state among collinear orders", "method": {"name": "r²SCAN+U (U = 1.7 eV on Mn)", "program": "dft", "known_error": "On oxides and halides with a U in our tests, it told rightly whether a magnet has a net moment or is an antiferromagnet in 158 of 184, missed measured ordered moments by 0.3 μB on average, and gave an order to 10 of 11 that really have none. Its competing phases and elements may have used any of our builds. Put on one zero, their energies agreed within 0.13 meV per atom in nine of ten, but about one magnetic run in fifty ended in another state."}, "notes": ["The moments are spins alone, and a site's is that within a sphere whose radius is about 0.4 of its atom's shortest bond.", "A label such as Mn1 counts that element's sites, in the structure's order.", "In our tests on oxides, the gap in r²SCAN with a U missed measured ones by 0.5 eV on average, and was about as often too wide as too narrow."], "caution": "Some of these results are doubtful; see the notes after them.", "structure": {"cell": {"a": 4.933, "b": 5.333, "c": 7.524, "alpha": 110.22, "beta": 100.44, "gamma": 101.8}, "sites": [["Li", "2i", 0.4553, 0.7347, 0.5925], ["Mn", "1a", 0, 0, 0], ["Mn", "2i", 0.1007, 0.2062, 0.6839], ["Mn", "2i", 0.3063, 0.6055, 0.1099], ["O", "2i", 0.0498, 0.5686, 0.8583], ["O", "2i", 0.1157, 0.8484, 0.5556], ["O", "2i", 0.2275, 0.9384, 0.2316], ["O", "2i", 0.3399, 0.2459, 0.9406], ["O", "2i", 0.457, 0.3931, 0.6677]], "relaxed_in": "r²SCAN+U (U = 1.7 eV on Mn)", "starting_structure": "a calculated one from the Alexandria database"}, "values": {"magnetic_order": "antiferromagnetic", "kind_of_order_is_decided_in_this_method": true, "net_moment_μB_per_formula_unit": 0.0, "site_moments_μB": {"Mn1": [4.05, -4.05], "Mn2": [2.55, -2.55], "Mn3": [2.69, -2.69]}, "list_of_orders": [{"order": "the ground state's order (spins opposed in all of the Mn2–Mn2 pairs at 2.72 Å, none of the Mn2–Mn3 pairs at 2.84 Å, none at 2.89 Å, none of the Mn1–Mn3 pairs at 3.02 Å, none at 4.01 Å and none of the Mn1–Mn2 pairs at 4.26 Å)", "energy_meV_per_magnetic_atom": -0.5}, {"order": "parallel spins", "energy_meV_per_magnetic_atom": 0}, {"order": "spins opposed in all of the Mn2–Mn2 pairs at 2.72 Å, all of the Mn2–Mn3 pairs at 2.84 Å, all at 2.89 Å, all of the Mn1–Mn3 pairs at 3.02 Å, none at 4.01 Å and none of the Mn1–Mn2 pairs at 4.26 Å", "energy_meV_per_magnetic_atom": 6.2}, {"order": "spins opposed in all of the Mn2–Mn2 pairs at 2.72 Å, none of the Mn2–Mn3 pairs at 2.84 Å, none at 2.89 Å, all of the Mn1–Mn3 pairs at 3.02 Å, all at 4.01 Å and all of the Mn1–Mn2 pairs at 4.26 Å", "energy_meV_per_magnetic_atom": 38}]}, "ground_state": {"method": "r²SCAN+U", "program": "dft", "energy_above_hull_meV_per_atom": 50}, "notes_on_the_results": {"notes": ["By their coarse meshes of k-points, the list's energies can be several meV off.", "Learned potentials relaxed some other structures of this formula and put them higher, and DFT didn't calculate them, so one may still be lower.", "Spins are opposed in all of the Mn2–Mn2 pairs at 2.72 Å and in none of the Mn2–Mn3 pairs at 2.84 Å. The pairs that O bridges at over 140° are Mn–O–Mn at 4.01 Å (165°) and 4.26 Å (168°), all parallel.", "This is the lowest state found from 34 collinear starts. The list's distances and energies, per Mn, are from rougher runs with fewer k-points, on the structure relaxed from parallel spins. With the two compared states relaxed and with the full k-points, this state lies 0.7 meV per Mn below parallel spins. The list leaves out further states, from +6.2 up."]}}